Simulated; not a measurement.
{"what": "The least recoil energy that knocks GaS off a surface, as in sputtering and in the ion step of plasma atomic layer etching", "surface": "GaAs(100)-(2×2), ending in As–S pairs", "kick": "It's given to the group GaS, led by its Ga, with ligands that it shared with its neighbours, along the outward normal. All its atoms get the same velocity, whereas a real collision usually hits one. Of a recoil of the Ga alone, only 69% would be the motion of the group as a whole, so its threshold could be quite different.", "series": "Other records change the material, its ending, the modifier, its coverage, the kicked atoms or the angle.", "method": "Born–Oppenheimer molecular dynamics in plane-wave PAW DFT, with r²SCAN in VASP, a cutoff of 400 eV and no dipole correction. It has a shifted 2×2 mesh, Gaussian smearing of 0.08 eV, whose free energy it follows, and the PAW files As, Ga_d, H and S.", "search": "The kicked atoms are given one common velocity, and the rest start still, at 0 K. Velocity Verlet moves them on VASP's forces, with no thermostat and a time step that keeps each move under about 0.1 Å. As bonds stretch, the electrons are solved again from spin-polarised starts, and a lower state is taken. A trial near the threshold then goes back to about where that state became the lower. The energy that it still gains is added to the outward motion of the kicked atoms and their ligands. A trial ends once the leading atom has turned back, or has come clear, with whatever it carries, by 2.5 Å more than the covalent radii's sum and at least 4 Å, or by 0.8 Å less once it's over the whole slab and pulled by under 0.2 eV/Å. One that does neither in 1.6 ps or 700 steps, or that nears the slab's next image, counts as not leaving. One that is clear counts as leaving if it has energy to spare. That is its kinetic energy along the normal, less the binding that remains and the numerical drift of the total energy, of which a hot molecule, or one with atoms that weren't kicked, is charged only its rise's share. The binding comes from the slab and the fragment calculated apart, each neutral and as it stands. Kicks are tried until one that takes it off and one that doesn't lie within 6%. That assumes that a stronger kick never does less, which can fail where the atom runs into others or can take them with it. Where that seemed likely, a weaker kick was tried too.", "limits": "This is one site and one direction, and counts only the first flight. What leaves is taken to be neutral, and the electrons stay in their lowest state that was found. Their total spin is free to change, which a real flight may be too quick for, and would then cost more. There are no vibrations, which would spread the threshold, and no spin–orbit coupling, which would lower it for a heavy open-shell atom. It isn't the ion energy at which sputtering begins, since an ion passes on only part of its energy, and that has to be turned outwards.", "check_against_measurements": "Three thresholds in r²SCAN were checked against electron-beam damage. A threshold's largest part is the energy to free an atom, which was checked by 24 elements' cohesive energies, without zero-point or spin–orbit terms. In r²SCAN those are a mean of 0.36 eV (6%) off, and the differences between elements 0.51 eV (25%), of which 94% have the right sign. The three thresholds meet the marks that were set beforehand, and those differences miss theirs, of 20%. Neither check has a surface of this sort, so it's unchecked.", "slab": "Ga₃₂As₃₆H₄S₄, over 128 Å². The slab was cut from the bulk crystal, with 9 atomic layers and a back of As dimers with one H each, which fills its bands. The lowest 4 layers and their H are held. Its lattice is r²SCAN+rVV10's, from our DFT code. Its free atoms were relaxed in r²SCAN in VASP, to a largest force of 0.04 eV/Å.", "threshold_in_r²SCAN": {"eV": 12.1, "between_eV": [11.89, 12.27], "found": "as the middle of those two kicks, to within 1.6%", "the_Ga_leaves_just_above_it_as": "GaS", "ratio_to_the_frozen_removal_energy": 1.63}, "the_kicked_atoms": {"about": "In r²SCAN, before the kick. Bonds are judged by distance, up to 1.25 times the covalent radii's sum, but none is counted between a compound's cations, and only one for an H on a non-metal. Bader's charges scatter by about 0.1 e between like atoms.", "kicked_mass_Da": 101.8, "depth_of_the_Ga_under_the_highest_atom_Å": 1.5, "bonds_to_the_rest_Å": {"Ga–As": [2.41, 2.51, 2.53], "S–Ga": [2.44], "S–As": [2.36]}, "bonds_within_the_group_Å": {"Ga–S": [2.44]}, "in_the_way": "Going straight, a kicked Ga would pass 2.03 Å from As 69. They're 2.53 Å apart at rest, and their covalent radii sum to 2.41. So it probably has to squeeze past, and the threshold may not be a measure of its bonds alone.", "Bader_charges_e": {"the_kicked_Ga": 0.77, "the_whole_group": 0.01, "mean_of_the_atoms_that_hold_it": {"As": -0.4, "Ga": 0.77}}, "the_slab's_gap_on_these_k_points_eV": 1.44}, "frozen_removal_energy": {"about": "The energy to take the kicked atoms far away with every atom frozen, theirs and the slab's, as single points on the r²SCAN structure. The slab and the free atoms are each neutral, and each the lowest that a few starting spins led to. The other methods start from r²SCAN's electronic states, and only rVV10 has long-range dispersion. Nothing relaxes, so it's more than a desorption energy.", "eV": {"r²SCAN": 7.41, "r²SCAN+rVV10": 7.76, "PBEsol": 7.75, "RPBE": 6.05, "HSE06": 7.52}, "the_methods": "agree that it costs energy", "spread_eV": 1.71, "spread_%_of_r²SCAN's": 23.1, "moments_in_r²SCAN_μB": {"free GaS": 1, "the slab that is left": 1.98}, "note": "A level of the slab's is partly filled, by the smearing or at only some k-points, so its moment isn't an isolated vacancy's."}, "trials_in_r²SCAN": [{"kick_eV": 10.68, "outcome": "the Ga turned back", "after_fs": 344, "steps_calculated": 109, "highest_rise_of_the_group's_centre_Å": 5.2, "gained_by_changes_of_spin_state_eV": 0.01, "drift_of_the_total_energy_%_of_the_kick": -0.3}, {"kick_eV": 11.27, "outcome": "the Ga turned back", "after_fs": 357, "steps_calculated": 109, "highest_rise_of_the_group's_centre_Å": 5.5, "gained_by_changes_of_spin_state_eV": 0.01, "drift_of_the_total_energy_%_of_the_kick": -0.3}, {"kick_eV": 11.89, "outcome": "the Ga turned back", "after_fs": 318, "steps_calculated": 104, "highest_rise_of_the_group's_centre_Å": 5.79, "gained_by_changes_of_spin_state_eV": 0.03, "drift_of_the_total_energy_%_of_the_kick": -0.3}, {"kick_eV": 12.27, "outcome": "GaS leaves", "after_fs": 273, "steps_calculated": 93, "highest_rise_of_the_group's_centre_Å": 6.25, "kinetic_energy_along_the_normal_eV": 0.6, "binding_that_remains_eV": 0.11, "spare_eV": 0.54, "gained_by_changes_of_spin_state_eV": 0.03, "drift_of_the_total_energy_%_of_the_kick": -0.5}, {"kick_eV": 13.35, "outcome": "GaS leaves", "after_fs": 169, "steps_calculated": 71, "highest_rise_of_the_group's_centre_Å": 5.53, "kinetic_energy_along_the_normal_eV": 3.52, "binding_that_remains_eV": 0.07, "spare_eV": 3.52, "gained_by_changes_of_spin_state_eV": 0.04, "drift_of_the_total_energy_%_of_the_kick": -0.6}], "the_slowest_flight_that_left": {"about": "In r²SCAN, after the kick of 12.27 eV. The rise, the kinetic energy and the pull are along the normal, for the centre of mass of the kicked atoms with any ligands that hung on them, less any that have broken away. Their moment is that within the PAW spheres, which hold only part of it.", "columns": ["fs", "rise_Å", "kinetic_energy_eV", "the_cell's_potential_energy_eV", "pull_back_eV_per_Å", "moment_μB"], "rows": [[10.58, 0.5, 11.18, 1.07, 3.97, 0.0], [22.79, 1.03, 8.73, 3.1, 4.56, 0.0], [36.04, 1.54, 6.79, 4.17, 3.14, 0.0], [50.01, 2.01, 5.5, 5.07, 2.31, 0.0], [68.45, 2.58, 4.47, 5.79, 1.68, 0.04], [86.34, 3.07, 3.62, 6.1, 1.8, 0.06], [104.81, 3.53, 2.76, 6.57, 2.01, 0.03], [129.48, 4.03, 1.63, 6.81, 2.39, 0.08], [160.86, 4.53, 1.97, 8.01, -5.05, 0.13], [183.76, 5.02, 2.2, 7.73, 2.13, 0.08], [211.23, 5.51, 1.2, 8.34, 1.7, 0.15], [250.78, 6.01, 0.68, 8.26, 0.45, 0.43]], "hardest_pull_eV_per_Å": 4.84, "at_a_rise_of_Å": 0.86, "as_GaS_comes_clear": {"angle_from_the_normal_deg": 47, "kinetic_energy_of_its_sideways_motion_eV": 0.69, "kinetic_energy_of_its_rotation_and_vibration_eV": 1.86, "kinetic_energy_of_the_slab_eV": 1.03, "largest_move_of_an_atom_of_the_slab_Å": 1.52}}, "tests_of_the_method": {"The frozen removal energy in r²SCAN on a Γ-centred 3×3 mesh": {"eV": 7.4, "difference_eV": -0.01, "difference_%": -0.1}}, "structure": {"about": "In Å, with atoms counted from 0.", "cell": [[11.295, 0.0, 0.0], [0.0, 11.295, 0.0], [0.0, 0.0, 26.6]], "symbols": ["As", "As", "As", "As", "As", "As", "As", "As", "Ga", "Ga", "Ga", "Ga", "Ga", "Ga", "Ga", "Ga", "As", "As", "As", "As", "As", "As", "As", "As", "Ga", "Ga", "Ga", "Ga", "Ga", "Ga", "Ga", "Ga", "As", "As", "As", "As", "As", "As", "As", "As", "Ga", "Ga", "Ga", "Ga", "Ga", "Ga", "Ga", "Ga", "As", "As", "As", "As", "As", "As", "As", "As", "Ga", "Ga", "Ga", "Ga", "Ga", "Ga", "Ga", "Ga", "S", "As", "S", "As", "S", "As", "S", "As", "H", "H", "H", "H"], "positions": [[10.476, 4.823, 3.442], [0.935, 6.565, 3.046], [9.291, 9.296, 3.442], [1.889, 1.906, 3.046], [3.643, 3.648, 3.442], [7.536, 7.554, 3.046], [4.828, 10.471, 3.442], [6.583, 0.917, 3.046], [8.467, 5.849, 4.57], [0.004, 8.27, 4.57], [8.271, 11.29, 4.589], [0.201, 2.829, 4.589], [2.623, 5.642, 4.589], [5.848, 8.477, 4.589], [2.82, 0.202, 4.57], [5.652, 2.622, 4.57], [1.412, 4.236, 6.159], [4.236, 7.06, 5.9], [1.412, 9.883, 5.86], [4.236, 1.412, 6.121], [7.06, 4.236, 5.86], [9.883, 7.06, 6.121], [7.06, 9.883, 6.159], [9.883, 1.412, 5.9], [0.0, 5.648, 7.432], [2.824, 8.471, 7.432], [0.0, 0.0, 7.432], [2.824, 2.824, 7.432], [5.648, 5.648, 7.432], [8.471, 8.471, 7.432], [5.648, 0.0, 7.432], [8.471, 2.824, 7.432], [4.296, 4.182, 8.845], [7.102, 7.01, 8.845], [4.176, 9.937, 8.846], [7.017, 1.462, 8.845], [9.823, 4.29, 8.846], [1.37, 7.11, 8.845], [9.943, 9.829, 8.846], [1.454, 1.362, 8.845], [2.843, 5.649, 10.098], [5.629, 8.471, 10.098], [2.812, 11.287, 10.42], [5.659, 2.832, 10.42], [8.46, 5.639, 10.42], [0.011, 8.48, 10.42], [8.491, 0.001, 10.098], [11.276, 2.823, 10.098], [7.059, 4.236, 11.936], [9.883, 7.059, 11.907], [7.06, 9.883, 11.408], [9.883, 1.412, 11.44], [1.412, 4.236, 11.408], [4.236, 7.06, 11.44], [1.412, 9.883, 11.936], [4.236, 1.412, 11.907], [5.539, 5.876, 13.082], [8.247, 8.585, 13.062], [5.872, 11.181, 13.062], [8.58, 2.596, 13.082], [0.225, 5.533, 13.062], [2.932, 8.243, 13.082], [11.186, 0.228, 13.082], [2.599, 2.938, 13.062], [10.434, 3.693, 14.235], [2.03, 6.425, 14.586], [9.333, 10.426, 14.236], [0.794, 2.047, 14.587], [3.685, 4.778, 14.235], [6.442, 7.694, 14.586], [4.786, 9.341, 14.235], [7.678, 0.777, 14.586], [10.191, 4.472, 2.0], [9.575, 9.648, 2.0], [3.928, 4.0, 2.0], [4.544, 10.119, 2.0]], "held_atoms": [0, 1, 2, 3, 4, 5, 6, 7, 8, 9, 10, 11, 12, 13, 14, 15, 16, 17, 18, 19, 20, 21, 22, 23, 24, 25, 26, 27, 28, 29, 30, 31, 72, 73, 74, 75], "kicked_atoms": [56, 68], "direction_of_the_kick": [0, 0, 1], "moves_of_over_0.2_Å_by_the_end_of_the_trial_at_12.27_eV": {"As 34": [0.18, -0.2, 0.06], "As 37": [0.08, -0.13, 0.19], "Ga 40": [0.14, -0.04, 0.43], "Ga 41": [0.06, -0.24, 0.34], "Ga 42": [-0.01, -0.29, -0.08], "Ga 45": [0.06, -0.15, 0.28], "As 49": [-0.07, 0.01, 0.39], "As 50": [0.09, -0.1, 0.15], "As 51": [0.16, -0.09, -0.11], "As 52": [0.0, 0.08, 0.33], "As 53": [0.24, -0.2, 0.62], "As 54": [0.18, -0.21, 0.18], "As 55": [0.01, -0.14, -0.17], "Ga 56": [-2.34, 0.09, 7.25], "Ga 57": [0.06, 0.1, 0.34], "Ga 60": [-0.05, 0.06, 0.44], "Ga 61": [0.35, -0.08, 0.67], "Ga 62": [0.02, -0.24, -0.12], "Ga 63": [-0.2, -0.53, -0.24], "S 64": [0.1, -0.21, 0.15], "As 65": [-0.82, 1.07, 0.3], "As 67": [0.07, -0.29, -0.08], "S 68": [-0.17, 1.85, 4.07], "As 69": [0.26, 1.26, 0.81], "S 70": [-0.02, 0.48, 0.32]}}, "run_times": ["r²SCAN relaxation in VASP (76 atoms): 960 s on 32 vCPUs (AMD EPYC).", "single point in VASP (r²SCAN), 6 runs (74 to 76 atoms): 234 to 2,836 s each on 32 vCPUs (AMD EPYC, Intel Xeon).", "single points of a free atom or molecule in VASP, in several spin states (r²SCAN), 3 runs (2 atoms): 62 to 212 s each on 16 vCPUs (AMD EPYC).", "a leg of a r²SCAN trajectory in VASP, 33 runs (76 atoms): 1,932 to 8,401 s each on 32 vCPUs (AMD EPYC, Intel Xeon).", "single points in VASP (r²SCAN, r²SCAN+rVV10, PBEsol, RPBE), 2 runs (74 to 76 atoms): 388 to 1,041 s each on 32 vCPUs (AMD EPYC, Intel Xeon).", "single points of a free atom or molecule in VASP, in several spin states (r²SCAN, r²SCAN+rVV10, PBEsol, RPBE) (2 atoms): 214 s on 16 vCPUs (Intel Xeon).", "r²SCAN single point in VASP, with Bader's charges by critic2 (76 atoms): 208 s on 32 vCPUs (AMD EPYC).", "single points in VASP (r²SCAN, HSE06), 2 runs (74 to 76 atoms): 4,213 to 5,733 s each on 32 vCPUs (AMD EPYC).", "single points of a free atom or molecule in VASP, in several spin states (r²SCAN, HSE06) (2 atoms): 177 s on 16 vCPUs (AMD EPYC)."]}